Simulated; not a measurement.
{"formula": "MnScGaS4", "space_group": "Pnma", "property": "relaxed structure and formation energy", "method": {"name": "r²SCAN", "program": "dft", "known_error": "On compounds other than oxides and halides in our tests, it missed measured formation enthalpies by 0.06 eV per atom and volumes by 1.6% on average. Its competing phases and elements may have used any of our builds. Put on one zero, their energies agreed within 0.13 meV per atom in nine of ten, but about one magnetic run in fifty ended in another state."}, "notes": ["A learned potential took the relaxation's first steps, and DFT finished it. No distortion of lower symmetry was looked for, except any that an order of spins or orbitals brings, so the crystal may be unstable against one.", "The hull is built from a list of measured and predicted phases of these elements, in the same method. Most of those were relaxed by a learned potential and then loosely by DFT, which in a few left the potential's cell as it was.", "In our tests the cohesive energies of 22 transition metals missed by 0.4 eV per atom on average, and a compound carries its elements' errors in proportion.", "A label such as S1 counts that element's sites, in the structure's order.", "Our list of phases has no other structure of this formula, so none was compared.", "The relaxed crystal is itself among the listed phases, one from the Materials Project.", "r²SCAN can choose the wrong magnetic order, or give one to a crystal that really has none."], "caution": "Some of these results are doubtful; see the notes after them.", "structure": {"cell": {"a": 12.832, "b": 7.389, "c": 6.089}, "sites": [["Mn", "4a", 0, 0, 0], ["Sc", "4c", 0.2336, 0.25, 0.5034], ["Ga", "4c", 0.4115, 0.25, 0.9247], ["S", "4c", 0.0706, 0.25, 0.7434], ["S", "4c", 0.4098, 0.25, 0.2905], ["S", "8d", 0.1687, 0.5113, 0.2519]], "relaxed_in": "r²SCAN", "before_relaxation": {"source": "a calculated one from the Materials Project", "space_group": "Pnma", "cell": {"a": 12.865, "b": 7.42, "c": 6.116}, "sites": [["Mn", "4a", 0, 0, 0], ["Sc", "4c", 0.233, 0.25, 0.4966], ["Ga", "4c", 0.4116, 0.25, 0.919], ["S", "4c", 0.0722, 0.25, 0.7483], ["S", "4c", 0.4099, 0.25, 0.2874], ["S", "8d", 0.168, 0.5099, 0.2437]]}}, "values": {"formation_energy_eV_per_atom": -1.39, "energy_above_hull_meV_per_atom": 21, "cohesive_energy_eV_per_atom": 4.52, "band_gap_eV": 1.26, "gap_is_direct": true, "least_direct_gap_eV": 1.26, "density_g_per_cm3": 3.43, "volume_Å3_per_atom": 20.62, "magnetic_order": "antiferromagnetic", "kind_of_order_is_decided_in_this_method": true, "net_moment_μB_per_formula_unit": 0.0, "dimensions_of_bonding": 3, "is_polar": false, "nearest_neighbours_Å": {"Ga–S": 2.23, "Mn–S": 2.53, "Sc–S": 2.55}, "neighbours": {"Mn": "6 S (2 at 2.53, 2 at 2.58 and 2 at 2.65 Å) [MnS₆ octahedron, angles 84 to 96°]", "Sc": "6 S at 2.55 to 2.64 Å [ScS₆ octahedron, angles 83 to 96°]", "Ga": "4 S (1 at 2.23, 1 at 2.28 and 2 at 2.30 Å) [GaS₄ tetrahedron, angles 100 to 117°]", "S1": "1 Ga at 2.28 Å, 1 Sc at 2.55 Å and 2 Mn at 2.58 Å", "S2": "1 Ga at 2.23 Å, 2 Mn at 2.53 Å and 1 Sc at 2.61 Å", "S3": "1 Ga at 2.30 Å, 2 Sc at 2.60 and 2.64 Å and 1 Mn at 2.65 Å"}, "shortest_distances_of_other_pairs_Å": {"Mn–Ga": 3.37, "Sc–Ga": 3.43, "Mn–Mn": 3.69, "Mn–Sc": 3.89}, "lowest_mixture_of_other_formulas": [{"formula": "MnGa2S4", "space_group": "I-4", "share_of_atoms": 0.5, "formation_energy_eV_per_atom": -0.919, "structure_is_from": "the Materials Project"}, {"formula": "MnSc2S4", "space_group": "Fd-3m", "share_of_atoms": 0.5, "formation_energy_eV_per_atom": -1.903, "structure_is_from": "the Materials Project"}], "energy_above_that_mixture_meV_per_atom": 21}, "notes_on_the_results": {"notes": ["Through its 6 S, Mn shares edges with 2 Mn, 2 Sc and 2 Ga, and corners with 4 Sc and 2 Ga. Through its 6 S, Sc shares edges with 2 Mn and 1 Ga, and corners with 4 Mn, 4 Sc (Sc–S–Sc 133°) and 4 Ga. Through its 4 S, Ga shares edges with 2 Mn and 1 Sc, and corners with 2 Mn and 4 Sc.", "The formation energy is relative to antiferromagnetic δ-Mn (lower in r²SCAN than its usual form), hcp Sc (ferromagnetic in r²SCAN, unlike the real metal; the moments lower that metal by about 40 meV per Sc atom), α-Ga and orthorhombic S₈.", "The band gap is direct, at Γ.", "Without a U, the gap in r²SCAN of a compound with moments on an open d shell can be several times too narrow."]}, "run_times": {"relaxation_and_ground_state": ["The learned potential PET-OMat, first guess at the structure, which DFT may not use (28 atoms): 11 s on 4 vCPUs (AMD EPYC).", "r²SCAN single point (28 atoms, 18 k-points, spin-polarised): 33 s on 4 vCPUs (AMD EPYC).", "r²SCAN single point, 20 runs (spin-polarised): from 6 s (28 atoms, 24 k-points, light settings) to 34 s (28 atoms, 90 k-points) on 16 vCPUs (AMD EPYC), summing to 5.9 min.", "r²SCAN relaxation (28 atoms, 36 k-points, spin-polarised, 6 steps): 31 s on 16 vCPUs (AMD EPYC).", "r²SCAN single point with band energies, 2 runs (28 atoms, 90 k-points, spin-polarised): 29 s (bands at 5 k-points) and 63 s (bands at 71 k-points) on 16 vCPUs (AMD EPYC).", "Together these used 2.2 vCPU-hours."]}}